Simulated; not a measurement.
{"formula": "K4Pa3NbO12", "space_group": "Im-3m", "property": "electric field gradients and quadrupole couplings", "method": {"name": "r²SCAN", "program": "dft", "known_error": "In our tests on 74 crystals, 83 quadrupole couplings of various elements lay typically 10% from the measured ones, and within 25% four times in five, though small ones can be far off."}, "notes": ["The gradients are for atoms at rest. Vzz is the tensor's principal value of largest size. A coupling is the size of eQVzz/h, for the isotope's tabulated quadrupole moment Q (Stone, IAEA, INDC(NDS)-0833, 2021). A site's number counts its element's sites in the structure's order. The gradients are calculated with harder PAW data than usual, which can change the gradients at elements other than Pa by about a tenth.", "Spin–orbit coupling is left out, which can move the gradients at and beside Pa. In our tests it moved some heavy elements' by next to nothing, and Bi's in Bi₂Se₃ by over half.", "The remaining notes are on the crystal's structure and ground state.", "Few compounds of Pa have been made, so a missing competing phase is likelier than usual.", "Where empty 5f levels set the gap, that in r²SCAN can be far narrower than a hybrid functional's, and we haven't tested it against measurement.", "With spin–orbit coupling a gap in r²SCAN is usually too narrow, so it needn't be nearer the real one than the gap without."], "values": {"sites": {"K": {"Vzz_1e21_V_per_m2": -1.17, "asymmetry": 0.0, "isotope": "39K", "quadrupole_coupling_size_MHz": 1.71, "highest_NQR_line_MHz": 0.855}, "Pa": {"Vzz_1e21_V_per_m2": 9.71, "asymmetry": 0.0, "Vzz_axis": "along ⟨100⟩ (towards a neighbouring O)"}, "Nb": {"Vzz_1e21_V_per_m2": 0.0}, "O1": {"Vzz_1e21_V_per_m2": -0.185, "asymmetry": 0.0, "isotope": "17O", "quadrupole_coupling_size_MHz": 0.114, "highest_NQR_line_MHz": 0.034}, "O2": {"Vzz_1e21_V_per_m2": 1.11, "asymmetry": 0.0, "isotope": "17O", "quadrupole_coupling_size_MHz": 0.688, "highest_NQR_line_MHz": 0.206}}}, "structure": {"cell": {"a": 8.538}, "sites": [["K", "8c", 0.25, 0.25, 0.25], ["Pa", "6b", 0, 0.5, 0.5], ["Nb", "2a", 0, 0, 0], ["O", "12d", 0.25, 0, 0.5], ["O", "12e", 0.2378, 0, 0]], "relaxed_in": "r²SCAN", "starting_structure": "a calculated one from the Alexandria database"}, "ground_state": {"method": "r²SCAN", "program": "dft", "energy_above_hull_meV_per_atom": 26, "magnetic_order": "none"}, "notes_on_the_results": {"notes": ["Among the atoms of Pa, Vzz lies along 3 different directions."]}, "run_times": {"this_property": ["r²SCAN single point with electric field gradients (20 atoms, 5×5×5 k-mesh, 800 eV cutoff): 72 s on 4 vCPUs (Intel Xeon)."]}}